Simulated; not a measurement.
{"formula": "C18H20CuN2O10S2", "space_group": "P-1", "property": "band gap", "method": {"name": "HSE06, without phonons or spin–orbit coupling", "program": "dft", "known_error": "In our tests on nine magnetic oxides of copper, HSE06's gap was always wider than the measured one, by 1.4 eV on average."}, "notes": ["The least direct gap is taken within one spin.", "HSE06's band edges were sought on its k-mesh, at points where the ground state's bands lie at or near their edges, and where its own levels pointed to a narrower gap. So a place that symmetry doesn't fix is usually taken from those bands, and is only rough.", "Excitations within a partly filled d shell can absorb light far below this gap.", "Coordinates of k are in the reciprocal axes of the conventional cell.", "The remaining notes are on the crystal's structure and ground state.", "r²SCAN binds monovalent Cu in oxides too weakly against divalent Cu and the metal, by about 0.1 eV for each Cu atom in our test against measurement. So it makes Cu₂O unstable against CuO and Cu, though the real one is stable.", "r²SCAN+rVV10 can choose the wrong magnetic order, or give one to a crystal that really has none."], "caution": "The crystal's structure or ground state is in some doubt; see the notes after the results.", "values": {"band_gap_eV": 3.58, "gap_type": "indirect, but nearly direct", "valence_top_at": "zone-boundary point k = (0.5, 0, 0)", "conduction_bottom_at": "near k = (0.59, −0.36, 0.25)", "least_direct_gap_eV": 3.59, "least_direct_gap_at": "zone-boundary point k = (0.5, 0, 0)", "sizes_of_the_largest_moments_within_atomic_spheres_μB": {"Cu": 0.72}}, "structure": {"cell": {"a": 6.712, "b": 7.114, "c": 11.715, "alpha": 104.28, "beta": 90.98, "gamma": 110.03}, "sites": [["N", "2i", 0.2641, 0.1545, 0.9462], ["H", "2i", 0.0286, 0.2128, 0.4201], ["H", "2i", 0.0813, 0.6588, 0.8087], ["H", "2i", 0.1315, 0.7742, 0.4601], ["H", "2i", 0.2276, 0.9862, 0.5926], ["H", "2i", 0.2041, 0.6265, 0.0098], ["H", "2i", 0.3538, 0.3506, 0.7119], ["H", "2i", 0.3943, 0.2991, 0.3785], ["H", "2i", 0.4209, 0.0571, 0.376], ["H", "2i", 0.4827, 0.1753, 0.0793], ["H", "2i", 0.4949, 0.2656, 0.5121], ["Cu", "1a", 0, 0, 0], ["C", "2i", 0.0052, 0.8741, 0.2012], ["C", "2i", 0.1335, 0.8218, 0.5561], ["C", "2i", 0.2269, 0.2018, 0.8459], ["C", "2i", 0.2211, 0.5053, 0.2144], ["C", "2i", 0.3641, 0.6743, 0.0526], ["C", "2i", 0.3905, 0.3123, 0.7917], ["C", "2i", 0.4006, 0.625, 0.1569], ["C", "2i", 0.4634, 0.2149, 0.9971], ["C", "2i", 0.4871, 0.2246, 0.4156], ["O", "2i", 0.0572, 0.8314, 0.2897], ["O", "2i", 0.0414, 0.4087, 0.1437], ["O", "2i", 0.1344, 0.9816, 0.1412], ["O", "2i", 0.2648, 0.7623, 0.7543], ["O", "2i", 0.2449, 0.499, 0.3167], ["S", "2i", 0.2467, 0.6728, 0.6198]], "relaxed_in": "r²SCAN+rVV10", "starting_structure": "a measured one from the Crystallography Open Database"}, "ground_state": {"method": "r²SCAN+rVV10", "program": "dft", "energy_above_hull_meV_per_atom": 219, "band_gap_eV": 1.86, "magnetic_order": "ferromagnetic", "kind_of_order_is_decided_in_this_method": false}, "notes_on_the_results": {"notes": ["Both edges belong to the majority spin.", "The remaining notes are on the crystal's structure and ground state.", "Its volume ends 8% smaller than in the measured structure from which it began. The calculation leaves out thermal and zero-point expansion.", "The magnetic order is undecided, since the lowest states are too close to rank with confidence."]}, "run_times": {"this_property": ["HSE06 single point with band energies (53 atoms, 18 k-points, bands at 8 k-points, spin-polarised): 71 s on 32 vCPUs (Intel Xeon)."]}}